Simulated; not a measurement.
{"series": "Capture at the (+1/0) level of Au_Si in silicon, alone and with a neighbouring defect", "what_changes": "the neighbour", "about": "These values are gathered from the members' own records, and the series may have further members that aren't given here. A pair of members is compared in the methods that have both. The methods disagree on it if two put it in opposite orders, each by more than any stated margin, and it's otherwise too close to tell if one is within that margin. Signs are counted likewise. A percentage is null where the mean size is within the margin. Agreement between methods doesn't show that they're right.", "quantities": [{"quantity": "the level above the valence band, in eV", "methods_and_checks": ["DFT, in supercells of 120 to 224 sites, with the screened hybrid HSE06, r²SCAN with 1/ε∞ of exact exchange (DD-r²SCAN), the middle-range hybrid HISS and plain r²SCAN. Each has its own band edges and its own curves, along the line between the two charges' minima. A small v is a vacancy. HSE06's levels passed their lab check, missing 55 measured ones, mostly in Si, Ge and GaN, by 0.13 eV on average (10% of the gap), while HISS's and r²SCAN's failed it. HSE06's differences within a host missed by 0.14 eV, nearly their own mean size, its only three in oxides were about 0.4 eV too shallow, and no gate oxide or silicon nitride was checked."], "members": [{"member": "Au_Si", "note": "Its own record has further notes.", "DD-r²SCAN": 0.27}, {"member": "Au_Si–H_i", "note": "Its own record has further notes.", "HSE06": 0.23, "HISS": 0.3, "r²SCAN": 0.09}, {"member": "Au_Si–Li_i", "note": "Its own record has further notes.", "r²SCAN": 0.09}, {"member": "Au_Si–B_Si", "note": "Its own record has further notes.", "DD-r²SCAN": 0.24, "HISS": 0.32, "r²SCAN": 0.14}, {"member": "Au_Si–C_Si", "DD-r²SCAN": 0.24, "HISS": 0.35}, {"member": "Au_Si–C_i", "note": "Its own record has further notes. The search for starts, in HSE06 or r²SCAN, met a state well under its own lowest Au_Si–C_i(+1), at this charge or another, in which the host had rearranged further or another defect had formed. That state wasn't taken as a start.", "DD-r²SCAN": 0.14, "r²SCAN": 0.01}, {"member": "Au_Si–N_Si", "note": "Its own record has further notes.", "DD-r²SCAN": 0.17, "HISS": 0.27, "r²SCAN": 0.05}, {"member": "Au_Si–O_i", "HISS": 0.36, "r²SCAN": 0.14}, {"member": "Au_Si–F_i", "note": "Its own record has further notes. In Au_Si–F_i(+1), Au has left its site. In Au_Si–F_i(0), Au has left its site."}, {"member": "Au_Si–Na_i", "note": "Its own record has further notes.", "DD-r²SCAN": 0.3, "HISS": 0.41}, {"member": "Al_Si–Au_Si", "note": "Its own record has further notes.", "DD-r²SCAN": 0.14, "r²SCAN": 0.06}, {"member": "Au_Si–Si_i", "note": "0 is never the stable charge if another defect of the same atoms counts at +1. Its own record has further notes. In Au_Si–Si_i(+1), Au has left its site. In Au_Si–Si_i(0), Au has left its site.", "HISS": 1.26, "r²SCAN": 0.66}, {"member": "Au_Si–S_Si", "note": "Its own record has further notes.", "HSE06": 0.52, "DD-r²SCAN": 0.52, "HISS": 0.69}, {"member": "Au_Si–V_i", "note": "Its own record has further notes.", "DD-r²SCAN": 0.29}, {"member": "Au_Si–Cr_i", "note": "Its own record has further notes.", "HSE06": 0.24, "HISS": 0.37}, {"member": "Au_Si–Mn_i", "note": "Its own record has further notes.", "HSE06": 0.46, "DD-r²SCAN": 0.47, "HISS": 0.61, "r²SCAN": 0.31}, {"member": "Au_Si–Fe_i", "note": "Its own record has further notes.", "HSE06": 0.41, "DD-r²SCAN": 0.41}, {"member": "Au_Si–Ga_Si", "note": "Its own record has further notes.", "HISS": 0.24}, {"member": "Au_Si–Ge_Si", "note": "Its own record has further notes.", "HISS": 0.31}, {"member": "Au_Si–Se_Si", "note": "Its own record has further notes.", "HISS": 0.68, "r²SCAN": 0.33}, {"member": "Au_Si–In_Si", "note": "Its own record has further notes.", "HISS": 0.24}, {"member": "Au_Si–Sn_Si", "note": "Its own record has further notes.", "HSE06": 0.32, "DD-r²SCAN": 0.33, "HISS": 0.46, "r²SCAN": 0.17}, {"member": "Au_Si–Sb_Si", "note": "Its own record has further notes.", "HSE06": 0.29, "HISS": 0.37}, {"member": "Au_Si–Te_Si", "note": "Its own record has further notes.", "HSE06": 0.46, "DD-r²SCAN": 0.47, "HISS": 0.63, "r²SCAN": 0.29}, {"member": "Au_Si–Bi_Si", "note": "Its own record has further notes.", "HSE06": 0.24, "DD-r²SCAN": 0.24, "r²SCAN": 0.07}]}, {"quantity": "the mean of the two charges' relaxation energies, in eV", "methods_and_checks": ["DFT, in supercells of 120 to 224 sites, with the screened hybrid HSE06, r²SCAN with 1/ε∞ of exact exchange (DD-r²SCAN), the middle-range hybrid HISS and plain r²SCAN. Each has its own band edges and its own curves, along the line between the two charges' minima. A small v is a vacancy. These missed their lab check: 20 in HSE06, mostly in GaN, were too large by 0.17 eV on average (53% of their mean), as an offset and not a factor, though changes within a host were good to 28%."], "members": [{"member": "Au_Si", "note": "Its own record has further notes.", "DD-r²SCAN": 0.09, "HISS": 0.14, "r²SCAN": 0.09}, {"member": "Au_Si–H_i", "note": "Its own record has further notes.", "HSE06": 0.09, "DD-r²SCAN": 0.08, "r²SCAN": 0.05}, {"member": "Au_Si–Li_i", "note": "Its own record has further notes.", "DD-r²SCAN": 0.09, "r²SCAN": 0.07}, {"member": "Au_Si–B_Si", "note": "Its own record has further notes.", "HSE06": 0.09, "DD-r²SCAN": 0.08, "r²SCAN": 0.03}, {"member": "Au_Si–C_Si", "note": "r²SCAN's rests on an extended curve.", "DD-r²SCAN": 0.09, "r²SCAN": 0.06}, {"member": "Au_Si–C_i", "note": "Its own record has further notes.", "DD-r²SCAN": 0.08, "r²SCAN": 0.07}, {"member": "Au_Si–N_Si", "note": "Its own record has further notes.", "HISS": 0.14, "r²SCAN": 0.06}, {"member": "Au_Si–O_i", "DD-r²SCAN": 0.09, "r²SCAN": 0.07}, {"member": "Au_Si–F_i", "note": "Its own record has further notes. In Au_Si–F_i(+1), Au has left its site. In Au_Si–F_i(0), Au has left its site.", "r²SCAN": 0.07}, {"member": "Au_Si–Na_i", "note": "Its own record has further notes. r²SCAN's rests on an extended curve.", "HISS": 0.14}, {"member": "Al_Si–Au_Si", "note": "Its own record has further notes.", "HSE06": 0.07, "DD-r²SCAN": 0.06, "r²SCAN": 0.02}, {"member": "Au_Si–Si_i", "note": "0 is never the stable charge if another defect of the same atoms counts at +1. Its own record has further notes. In Au_Si–Si_i(+1), Au has left its site. In Au_Si–Si_i(0), Au has left its site. HSE06's, DD-r²SCAN's, HISS's and r²SCAN's rest on an extended curve.", "DD-r²SCAN": 0.17}, {"member": "Au_Si–S_Si", "note": "Its own record has further notes."}, {"member": "Au_Si–V_i", "note": "Its own record has further notes.", "HSE06": 0.08, "DD-r²SCAN": 0.06, "r²SCAN": 0.03}, {"member": "Au_Si–Cr_i", "note": "Its own record has further notes.", "HSE06": 0.08, "DD-r²SCAN": 0.07, "HISS": 0.09, "r²SCAN": 0.06}, {"member": "Au_Si–Mn_i", "note": "Its own record has further notes.", "DD-r²SCAN": 0.09, "r²SCAN": 0.07}, {"member": "Au_Si–Fe_i", "note": "Its own record has further notes.", "r²SCAN": 0.09}, {"member": "Au_Si–Ga_Si", "note": "Its own record has further notes.", "HSE06": 0.08, "DD-r²SCAN": 0.07, "r²SCAN": 0.03}, {"member": "Au_Si–Ge_Si", "note": "Its own record has further notes.", "DD-r²SCAN": 0.08, "r²SCAN": 0.05}, {"member": "Au_Si–Se_Si", "note": "Its own record has further notes."}, {"member": "Au_Si–In_Si", "note": "Its own record has further notes.", "HSE06": 0.07, "DD-r²SCAN": 0.06, "r²SCAN": 0.03}, {"member": "Au_Si–Sn_Si", "note": "Its own record has further notes."}, {"member": "Au_Si–Sb_Si", "note": "Its own record has further notes.", "r²SCAN": 0.07}, {"member": "Au_Si–Te_Si", "note": "Its own record has further notes."}, {"member": "Au_Si–Bi_Si", "note": "Its own record has further notes.", "HSE06": 0.09, "DD-r²SCAN": 0.09, "r²SCAN": 0.08}]}, {"quantity": "the classical barrier to capturing an electron, in eV, where the level is in the gap and the curves give one under 2.5", "methods_and_checks": ["DFT, in supercells of 120 to 224 sites, with the screened hybrid HSE06, r²SCAN with 1/ε∞ of exact exchange (DD-r²SCAN), the middle-range hybrid HISS and plain r²SCAN. Each has its own band edges and its own curves, along the line between the two charges' minima. A small v is a vacancy. These missed their lab check: half of 16 in HSE06 were 0.12 to 2.3 eV where the measured activation energy is under 0.09, so a high one doesn't show that the real capture is slow."], "members": [{"member": "Au_Si", "note": "Its own record has further notes. HSE06's is not found, as too few points count."}, {"member": "Au_Si–H_i", "note": "Its own record has further notes. HSE06's is over 2.5. r²SCAN's rests on an extended curve."}, {"member": "Au_Si–Li_i", "note": "Its own record has further notes. HSE06's, DD-r²SCAN's, HISS's and r²SCAN's rest on an extended curve."}, {"member": "Au_Si–B_Si", "note": "Its own record has further notes. HSE06's, DD-r²SCAN's and HISS's rest on an extended curve."}, {"member": "Au_Si–C_Si", "note": "HSE06's, DD-r²SCAN's, HISS's and r²SCAN's rest on an extended curve."}, {"member": "Au_Si–C_i", "note": "Its own record has further notes. HSE06's is not found, as too few points count. r²SCAN's rests on an extended curve."}, {"member": "Au_Si–N_Si", "note": "Its own record has further notes. HSE06's and r²SCAN's rest on an extended curve."}, {"member": "Au_Si–O_i", "note": "HSE06's, DD-r²SCAN's, HISS's and r²SCAN's rest on an extended curve."}, {"member": "Au_Si–F_i", "note": "Its own record has further notes. In Au_Si–F_i(+1), Au has left its site. In Au_Si–F_i(0), Au has left its site. HSE06's and HISS's rest on an extended curve."}, {"member": "Au_Si–Na_i", "note": "Its own record has further notes. HSE06's is not found, as too few points count. HISS's rests on an extended curve."}, {"member": "Al_Si–Au_Si", "note": "Its own record has further notes. HSE06's is over 2.5. r²SCAN's rests on an extended curve."}, {"member": "Au_Si–Si_i", "note": "0 is never the stable charge if another defect of the same atoms counts at +1. Its own record has further notes. In Au_Si–Si_i(+1), Au has left its site. In Au_Si–Si_i(0), Au has left its site. HSE06's, DD-r²SCAN's, HISS's and r²SCAN's rest on an extended curve.", "HSE06": 0.0, "DD-r²SCAN": 0.02, "HISS": 0.0, "r²SCAN": 0.0}, {"member": "Au_Si–S_Si", "note": "Its own record has further notes. HSE06's, DD-r²SCAN's and HISS's rest on an extended curve."}, {"member": "Au_Si–V_i", "note": "Its own record has further notes. HSE06's is not found, as the level stops moving."}, {"member": "Au_Si–Cr_i", "note": "Its own record has further notes. HSE06's, DD-r²SCAN's, HISS's and r²SCAN's rest on an extended curve."}, {"member": "Au_Si–Mn_i", "note": "Its own record has further notes. HSE06's, DD-r²SCAN's and HISS's rest on an extended curve."}, {"member": "Au_Si–Fe_i", "note": "Its own record has further notes. HSE06's is not found, as too few points count."}, {"member": "Au_Si–Ga_Si", "note": "Its own record has further notes. HSE06's and r²SCAN's rest on an extended curve."}, {"member": "Au_Si–Ge_Si", "note": "Its own record has further notes. HSE06's is over 2.5. r²SCAN's rests on an extended curve."}, {"member": "Au_Si–Se_Si", "note": "Its own record has further notes. HSE06's, DD-r²SCAN's, HISS's and r²SCAN's rest on an extended curve."}, {"member": "Au_Si–In_Si", "note": "Its own record has further notes. HSE06's is over 2.5."}, {"member": "Au_Si–Sn_Si", "note": "Its own record has further notes. HSE06's and HISS's rest on an extended curve."}, {"member": "Au_Si–Sb_Si", "note": "Its own record has further notes. DD-r²SCAN's, HISS's and r²SCAN's rest on an extended curve."}, {"member": "Au_Si–Te_Si", "note": "Its own record has further notes. HSE06's, DD-r²SCAN's, HISS's and r²SCAN's rest on an extended curve."}, {"member": "Au_Si–Bi_Si", "note": "Its own record has further notes. HSE06's, DD-r²SCAN's, HISS's and r²SCAN's rest on an extended curve."}]}, {"quantity": "the classical barrier to capturing a hole, in eV, where the level is in the gap and the curves give one under 2.5", "methods_and_checks": ["DFT, in supercells of 120 to 224 sites, with the screened hybrid HSE06, r²SCAN with 1/ε∞ of exact exchange (DD-r²SCAN), the middle-range hybrid HISS and plain r²SCAN. Each has its own band edges and its own curves, along the line between the two charges' minima. A small v is a vacancy. These missed their lab check: half of 16 in HSE06 were 0.12 to 2.3 eV where the measured activation energy is under 0.09, so a high one doesn't show that the real capture is slow."], "members": [{"member": "Au_Si", "note": "Its own record has further notes. HSE06's, DD-r²SCAN's and r²SCAN's rest on an extended curve.", "HSE06": 0.03, "DD-r²SCAN": 0.04, "r²SCAN": 0.0}, {"member": "Au_Si–H_i", "note": "Its own record has further notes. HSE06's, DD-r²SCAN's, HISS's and r²SCAN's rest on an extended curve.", "HSE06": 0.06, "DD-r²SCAN": 0.06, "HISS": 0.09, "r²SCAN": 0.01}, {"member": "Au_Si–Li_i", "note": "Its own record has further notes. HISS's and r²SCAN's rest on an extended curve.", "HSE06": 0.07, "DD-r²SCAN": 0.09, "r²SCAN": 0.0}, {"member": "Au_Si–B_Si", "note": "Its own record has further notes. HSE06's, DD-r²SCAN's and HISS's rest on an extended curve.", "HSE06": 0.09}, {"member": "Au_Si–C_Si", "HSE06": 0.08, "DD-r²SCAN": 0.08, "r²SCAN": 0.01}, {"member": "Au_Si–C_i", "note": "Its own record has further notes. HSE06's, DD-r²SCAN's and HISS's rest on an extended curve.", "HSE06": 0.0, "DD-r²SCAN": 0.01, "HISS": 0.03, "r²SCAN": 0.01}, {"member": "Au_Si–N_Si", "note": "Its own record has further notes. HSE06's, DD-r²SCAN's, HISS's and r²SCAN's rest on an extended curve.", "HSE06": 0.02, "DD-r²SCAN": 0.01, "HISS": 0.03, "r²SCAN": 0.0}, {"member": "Au_Si–O_i", "note": "HISS's rests on an extended curve.", "r²SCAN": 0.03}, {"member": "Au_Si–F_i", "note": "Its own record has further notes. In Au_Si–F_i(+1), Au has left its site. In Au_Si–F_i(0), Au has left its site. HSE06's, DD-r²SCAN's and HISS's rest on an extended curve."}, {"member": "Au_Si–Na_i", "note": "Its own record has further notes. HSE06's, DD-r²SCAN's, HISS's and r²SCAN's rest on an extended curve.", "HSE06": 0.05, "DD-r²SCAN": 0.07, "r²SCAN": 0.01}, {"member": "Al_Si–Au_Si", "note": "Its own record has further notes. HSE06's, DD-r²SCAN's, HISS's and r²SCAN's rest on an extended curve.", "HSE06": 0.05, "DD-r²SCAN": 0.08, "HISS": 0.02, "r²SCAN": 0.02}, {"member": "Au_Si–Si_i", "note": "0 is never the stable charge if another defect of the same atoms counts at +1. Its own record has further notes. In Au_Si–Si_i(+1), Au has left its site. In Au_Si–Si_i(0), Au has left its site. HSE06's is not found, as the level stops moving."}, {"member": "Au_Si–S_Si", "note": "Its own record has further notes. HSE06's, DD-r²SCAN's, HISS's and r²SCAN's rest on an extended curve.", "r²SCAN": 0.06}, {"member": "Au_Si–V_i", "note": "Its own record has further notes. HSE06's, DD-r²SCAN's, HISS's and r²SCAN's rest on an extended curve."}, {"member": "Au_Si–Cr_i", "note": "Its own record has further notes. HISS's and r²SCAN's rest on an extended curve.", "HSE06": 0.09, "r²SCAN": 0.02}, {"member": "Au_Si–Mn_i", "note": "Its own record has further notes. HSE06's, DD-r²SCAN's and HISS's rest on an extended curve."}, {"member": "Au_Si–Fe_i", "note": "Its own record has further notes. HSE06's, DD-r²SCAN's and HISS's rest on an extended curve."}, {"member": "Au_Si–Ga_Si", "note": "Its own record has further notes. HSE06's, DD-r²SCAN's, HISS's and r²SCAN's rest on an extended curve.", "HSE06": 0.07, "HISS": 0.04}, {"member": "Au_Si–Ge_Si", "note": "Its own record has further notes. HSE06's, DD-r²SCAN's, HISS's and r²SCAN's rest on an extended curve.", "HSE06": 0.06, "DD-r²SCAN": 0.05, "HISS": 0.09}, {"member": "Au_Si–Se_Si", "note": "Its own record has further notes. HSE06's, DD-r²SCAN's, HISS's and r²SCAN's rest on an extended curve.", "r²SCAN": 0.06}, {"member": "Au_Si–In_Si", "note": "Its own record has further notes. HSE06's and DD-r²SCAN's rest on an extended curve."}, {"member": "Au_Si–Sn_Si", "note": "Its own record has further notes. HSE06's, DD-r²SCAN's, HISS's and r²SCAN's rest on an extended curve.", "HSE06": 0.06, "DD-r²SCAN": 0.07, "r²SCAN": 0.01}, {"member": "Au_Si–Sb_Si", "note": "Its own record has further notes. HSE06's, DD-r²SCAN's, HISS's and r²SCAN's rest on an extended curve.", "HSE06": 0.09, "DD-r²SCAN": 0.09, "r²SCAN": 0.05}, {"member": "Au_Si–Te_Si", "note": "Its own record has further notes. HSE06's, DD-r²SCAN's, HISS's and r²SCAN's rest on an extended curve.", "HSE06": 0.17, "HISS": 0.32, "r²SCAN": 0.05}, {"member": "Au_Si–Bi_Si", "note": "Its own record has further notes. HISS's rests on an extended curve.", "HSE06": 0.06, "DD-r²SCAN": 0.07, "r²SCAN": 0.0}]}]}